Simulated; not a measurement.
{"series": "Core levels of the products of the adsorption of the hydrides of C, N, O and F on bare Ta(110)", "what_changes": "the element", "about": "These values are gathered from the members' own records, and the series may have further members that aren't given here. A pair of members is compared in the methods that have both. The methods disagree on it if two put it in opposite orders, each by more than any stated margin, and it's otherwise too close to tell if one is within that margin. Signs are counted likewise. A percentage is null where the mean size is within the margin. Agreement between methods doesn't show that they're right.", "quantities": [{"quantity": "shift of the named atom's line from the free molecule's, in eV", "methods_and_checks": ["Plane-wave PAW DFT in VASP 6.6.1, as the difference of total energies with and without a core hole, corrected on a surface for the hole's periodic images. Each functional takes the same structure, which r²SCAN+rVV10 in our DFT code relaxed, mostly from a learned potential's proposal. Each element's binding energies are tied to one measured line, so the functionals' agreement on their size shows little, and it's their changes between members that test them. The runs have a frozen core, and on our test molecules r²SCAN's 2p shifts of Al, Si, P and S were on average 6 to 7% larger than all-electron PySCF's, by up to 0.6 eV, and some metals' were off by as large a share or more. A small shift whose initial- and final-state parts nearly cancel can be off by a larger one. A member with unlike atoms of an element gives the sort that its note names. Unless the quantity names an element, that atom can be of another element from one member to the next, as the one that binds comes first. Outside metals each face has its own zero, its vacuum level, so a change of binding energy between faces includes that of their potentials, and spectra wouldn't show it as it stands. Members can differ in their site and coverage, and their own records have the known errors."], "members": [{"member": "H2O", "note": "1s of O in OH, bonded to H, and to 3 Ta of the surface; counted from free H2O's O bonded to 2 H", "r²SCAN": -2.26, "RPBE": -2.53, "PBEsol": -2.18}, {"member": "HF", "note": "1s of F, bonded to 3 Ta of the surface; counted from free HF's F bonded to H; its sort is unchecked against measurements", "r²SCAN": -4.08, "RPBE": -4.37, "PBEsol": -4.03}], "agreement": {"margin": 0.1, "all methods": {"on_each_member's_sign": {"agree": 2, "disagree": 0}, "on_each_pair's_order": {"agree": 1, "disagree": 0}}, "RPBE against r²SCAN": {"on_each_member's_sign": {"agree": 2, "disagree": 0}, "on_each_pair's_order": {"agree": 1, "disagree": 0}, "mean_difference": -0.28, "mean_absolute_difference_as_percent_of_the_mean_size": 8.8, "mean_absolute_difference_in_changes_between_members_as_percent_of_their_mean_size": 1.1}, "PBEsol against r²SCAN": {"on_each_member's_sign": {"agree": 2, "disagree": 0}, "on_each_pair's_order": {"agree": 1, "disagree": 0}, "mean_difference": 0.065, "mean_absolute_difference_as_percent_of_the_mean_size": 2.1, "mean_absolute_difference_in_changes_between_members_as_percent_of_their_mean_size": 1.6}}}, {"quantity": "shift from the substrate's own line, of a surface atom that the species has changed, in eV", "methods_and_checks": ["Plane-wave PAW DFT in VASP 6.6.1, as the difference of total energies with and without a core hole, corrected on a surface for the hole's periodic images. Each functional takes the same structure, which r²SCAN+rVV10 in our DFT code relaxed, mostly from a learned potential's proposal. Each element's binding energies are tied to one measured line, so the functionals' agreement on their size shows little, and it's their changes between members that test them. The runs have a frozen core, and on our test molecules r²SCAN's 2p shifts of Al, Si, P and S were on average 6 to 7% larger than all-electron PySCF's, by up to 0.6 eV, and some metals' were off by as large a share or more. A small shift whose initial- and final-state parts nearly cancel can be off by a larger one. A member with unlike atoms of an element gives the sort that its note names. Unless the quantity names an element, that atom can be of another element from one member to the next, as the one that binds comes first. Outside metals each face has its own zero, its vacuum level, so a change of binding energy between faces includes that of their potentials, and spectra wouldn't show it as it stands. Members can differ in their site and coverage, and their own records have the known errors."], "members": [{"member": "H2O", "note": "4f7/2 of surface Ta bonded to 10 Ta, and to O of the species", "r²SCAN": 0.5, "RPBE": 0.46, "PBEsol": 0.47}, {"member": "HF", "note": "4f7/2 of surface Ta bonded to H and 10 Ta, and to F of the species; its sort is unchecked against measurements", "r²SCAN": 0.66, "RPBE": 0.62, "PBEsol": 0.62}], "agreement": {"margin": 0.1, "all methods": {"on_each_member's_sign": {"agree": 2, "disagree": 0}, "on_each_pair's_order": {"agree": 1, "disagree": 0}}, "RPBE against r²SCAN": {"on_each_member's_sign": {"agree": 2, "disagree": 0}, "on_each_pair's_order": {"agree": 1, "disagree": 0}, "mean_difference": -0.04, "mean_absolute_difference_as_percent_of_the_mean_size": 6.9, "mean_absolute_difference_in_changes_between_members_as_percent_of_their_mean_size": 0.0}, "PBEsol against r²SCAN": {"on_each_member's_sign": {"agree": 2, "disagree": 0}, "on_each_pair's_order": {"agree": 1, "disagree": 0}, "mean_difference": -0.035, "mean_absolute_difference_as_percent_of_the_mean_size": 6.0, "mean_absolute_difference_in_changes_between_members_as_percent_of_their_mean_size": 6.3}}}]}